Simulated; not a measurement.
{"formula": "K4Na2Si6O15", "space_group": "C2/c", "property": "effective masses", "method": {"name": "r²SCAN without spin–orbit coupling or phonons, as the bare bands' conductivity masses, averaged over each edge's carriers at 300 K", "program": "The DFT code and BoltzTraP2 26.3.1", "known_error": "We have no test on bands as narrow as its holes', whose masses depend strongly on the functional, and whose real carriers often hop as small polarons, while in our tests the electrons' masses of 12 semiconductors were 8% off HSE06's."}, "notes": ["A carrier's mass is the harmonic mean over directions.", "The distance to the next band is the least at one k-point, among the states within 0.1 eV of the edge.", "A density-of-states mass gives the effective density of states at 300 K, and can lie under the conductivity mass where a band isn't parabolic.", "Values are capped at 50 mₑ. A heavier mass is only rough, and the interpolation's noise can make it far too light.", "Coordinates of k are in the reciprocal axes of the conventional cell.", "The remaining notes are on the crystal's structure and ground state.", "The gap in r²SCAN is typically 20 to 30% too narrow, by our tests."], "caution": "Some of these results are doubtful; see the notes after them.", "values": {"electron_mass_mₑ": 0.52, "electron_masses_by_direction_mₑ": {"along b": 0.5, "at 9° from the normal to the bc plane": 0.52, "at 9° from c": 0.54}, "electron_density_of_states_mass_mₑ": 0.52, "effective_density_of_conduction_states_at_300_K_per_cm3": 9.3e+18, "conduction_bottom_at": "Γ", "distance_to_the_next_conduction_band_eV": 1.08, "hole_mass_mₑ": 47, "hole_masses_by_direction_mₑ": {"along c": 19, "along b": "over 50", "normal to the bc plane": "over 50"}, "hole_density_of_states_mass_mₑ": 18, "effective_density_of_valence_states_at_300_K_per_cm3": 2e+21, "valence_top_at": "zone-boundary point k = (0.5, 0.5, 0)", "distance_to_the_next_valence_band_eV": 0.0}, "structure": {"cell": {"a": 19.759, "b": 7.329, "c": 12.685, "beta": 117.91}, "sites": [["K", "8f", 0.0634, 0.1257, 0.1686], ["K", "8f", 0.2479, 0.3167, 0.1634], ["Na", "8f", 0.0813, 0.4121, 0.5904], ["Si", "8f", 0.0665, 0.2463, 0.887], ["Si", "8f", 0.1507, 0.1076, 0.5007], ["Si", "8f", 0.1746, 0.4531, 0.3856], ["O", "4e", 0, 0.7249, 0.25], ["O", "8f", 0.0422, 0.3157, 0.9815], ["O", "8f", 0.0867, 0.0254, 0.8961], ["O", "8f", 0.1321, 0.3089, 0.435], ["O", "8f", 0.1441, 0.1144, 0.6194], ["O", "8f", 0.1457, 0.3434, 0.9021], ["O", "8f", 0.1596, 0.4164, 0.2545], ["O", "8f", 0.234, 0.04, 0.5144]], "relaxed_in": "r²SCAN", "starting_structure": "a measured one from the Crystallography Open Database"}, "ground_state": {"method": "r²SCAN", "program": "dft", "energy_above_hull_meV_per_atom": 4, "magnetic_order": "none"}, "notes_on_the_results": {"notes": ["Holes, whose edge lies at the zone-boundary point k = (0.5, 0.5, 0): 19.3 mₑ along c, 91 along b and 950 normal to the bc plane, with a harmonic mean of 47.0. Their density-of-states mass, with all bands and valleys, is 18.2 mₑ. At the edge's own wavevector, the next band lies 0.04 eV lower. Among the states within 0.1 eV of the edge, that vertical distance falls to zero.", "A check of the slopes at some points suggests that the interpolation makes the holes about 8% too heavy."]}, "run_times": {"this_property": ["r²SCAN single point with band energies, 6 runs (54 atoms, 16 k-points): from 17 s (bands at 1 k-point) to 2.0 min (bands at 320 k-points) on 16 vCPUs, summing to 7.0 min.", "BoltzTraP2, band interpolation and Boltzmann transport (54 atoms, 18 bands, 281 irreducible k-points): 4 s on 4 vCPUs (Intel Xeon).", "Together these used 1.9 vCPU-hours."]}}